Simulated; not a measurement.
{"formula": "Ag3Co(NH3)2(CN)6", "space_group": "C2/c", "property": "spin–orbit splittings at the band edges", "method": {"name": "r²SCAN with spin–orbit coupling", "program": "dft", "known_error": "In our tests on 11 semiconductors with no atom heavier than tellurium, r²SCAN's split-off energies were typically 5% under the measured ones (in Carrier and Wei, arXiv:cond-mat/0403409), while its gaps are usually too narrow, and its spin splittings have had only one test against measurement (Sakano et al., arXiv:1205.3005)."}, "notes": ["The bands, and so the gap, were made self-consistent with spin–orbit coupling, with no atom moved.", "The crystal has an inversion, which with time reversal keeps every level twofold, so no band's spins are split.", "Coordinates of k are in the reciprocal axes of the conventional cell.", "The remaining notes are on the crystal's structure and ground state.", "The gap in r²SCAN+rVV10 is typically 20 to 30% too narrow, by our tests.", "r²SCAN puts the magnetic metals Cr, Fe and Co too low in energy beside many of their compounds, so this crystal's energy above the hull may be too high."], "values": {"r²SCAN_gap_without_the_coupling_eV": 3.16, "r²SCAN_gap_with_the_coupling_eV": 3.14, "valence_top_at": "zone-boundary point k = (0.5, 0.5, −0.5)", "conduction_bottom_at": "zone-boundary point k = (0, 1, 0)", "valence_spin_splitting_meV": 0, "valence_spin_splitting_coefficient_α_eV_Å": 0, "conduction_spin_splitting_meV": 0, "conduction_spin_splitting_coefficient_α_eV_Å": 0}, "structure": {"cell": {"a": 7.092, "b": 13.251, "c": 14.508, "beta": 102.9}, "sites": [["Ag", "4e", 0, 0.0668, 0.25], ["Ag", "8f", 0.1979, 0.4248, 0.3063], ["Co", "4c", 0.25, 0.25, 0], ["C", "8f", -0.0085, 0.2163, 0.9519], ["C", "8f", 0.1962, 0.3129, 0.1063], ["C", "8f", 0.2128, 0.3713, 0.9339], ["N", "8f", 0.1675, 0.1935, 0.5814], ["N", "8f", 0.1743, 0.3537, 0.1739], ["N", "8f", 0.1907, 0.4468, 0.8923], ["N", "8f", 0.1961, 0.0753, 0.384], ["H", "8f", 0.155, 0.0324, 0.4341], ["H", "8f", 0.2893, 0.3525, 0.5911], ["H", "8f", 0.1696, 0.4488, 0.6199]], "relaxed_in": "r²SCAN+rVV10", "starting_structure": "a measured one from the Crystallography Open Database"}, "ground_state": {"method": "r²SCAN+rVV10", "program": "dft", "energy_above_hull_meV_per_atom": 259, "magnetic_order": "none"}, "notes_on_the_results": {"notes": ["Without the coupling, neither edge is a threefold level that lies clear of the other bands, so no split-off energy is given.", "The remaining notes are on the crystal's structure and ground state.", "Its volume ends 7% smaller and its cell's a ends 8% shorter than in the measured structure from which it began."]}, "run_times": {"this_property": ["r²SCAN single point, 2 runs (48 atoms): 11 s (16 k-points) and 14 s (75 k-points) on 16 vCPUs (AMD EPYC).", "r²SCAN single point with band energies, 2 runs (48 atoms, 16 k-points): 22 s (bands at 41 k-points) and 29 s (bands at 69 k-points) on 16 vCPUs (AMD EPYC).", "r²SCAN+SOC single point with band energies (48 atoms, 16 k-points, with a search for the band edges over many further k-points): 32 s on 16 vCPUs (AMD EPYC).", "Together these used 29 vCPU-minutes."]}}